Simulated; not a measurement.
{"formula": "UVN2", "space_group": "Pnma", "property": "a calculation that gave no result", "of": {"calculation": "a metal's optical spectrum", "settings": {"wavelength": 633, "thickness": 10, "windows": true}}, "method": {"name": "a metal's optical spectrum, for the crystal as relaxed in r²SCAN", "program": "dft"}, "notes": ["The remaining notes are on the crystal's structure and ground state.", "A partly filled 5f shell has several states in r²SCAN, and a calculation can end in one that is up to 0.1 eV per atom above the lowest, with another gap and another ranking of the magnetic orders. In our tests, r²SCAN's volumes for metals with moments on uranium ran from 4% too small to 7% too large. In our tests against measurement, r²SCAN bound U₂N₃ too strongly, by 0.12 to 0.15 eV per atom, though it had UN's formation energy right.", "DFT can miss strong correlation in the 5f bands of uranium, so the real states at the Fermi level may be quite different.", "r²SCAN can give a metal moments that are too large, or that the real one lacks, and can choose the wrong order."], "caution": "The crystal's structure or ground state is in some doubt; see the notes after the results.", "structure": {"cell": {"a": 5.499, "b": 3.142, "c": 10.695}, "sites": [["U", "4c", 0.0757, 0.25, 0.1444], ["V", "4c", 0.4301, 0.25, 0.9024], ["N", "4c", 0.1699, 0.25, 0.7534], ["N", "4c", 0.2408, 0.25, 0.4919]], "relaxed_in": "r²SCAN", "starting_structure": "a measured one from the Crystallography Open Database"}, "ground_state": {"method": "r²SCAN", "program": "dft", "energy_above_hull_meV_per_atom": 0, "magnetic_order": "antiferromagnetic", "kind_of_order_is_decided_in_this_method": false}, "notes_on_the_results": {"notes": ["It was stopped before it finished.", "The remaining notes are on the crystal's structure and ground state.", "The ground state's moments on uranium are the spins alone, without the orbital moments that spin–orbit coupling brings. The real moments on uranium, and their order, may be quite different, and in many such metals they vanish.", "The magnetic order is undecided, since the lowest states are too close to rank with confidence."]}, "run_times": {"this_calculation": ["r²SCAN single point with independent-particle optics, unfinished (16 atoms, 504 k-points, 129 empty bands, spin-polarised): 5.0 h on 16 vCPUs (AMD EPYC)."]}}